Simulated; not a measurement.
{"material": "amorphous Zr₅₆La₃₄Y₁₀ oxide", "family": "amorphous high-κ oxides", "design": {"base": "Zr", "second": "Y", "second_percent": 10, "third": "La", "third_percent": 34, "fourth": null, "fourth_percent": 0, "nitrogen": 0}, "nominal_atomic_percent": {"La": 12.23, "O": 64.03, "Y": 3.6, "Zr": 20.14}, "method": "One cell of this glass, which learned potentials quenched from the melt and DFT then relaxed. One cell's values scatter about the glass's. Springs kept the hot anions from pairing. So fast a quench leaves more disorder than a real glass has, and the composition may really crystallise or unmix. VASP then calculated the cells in r²SCAN+rVV10 at one k-point, without spin. A cell counts as relaxed if no force is over 0.15 eV/Å. A learned potential proposes how the ions follow a strain or a field, and directions in which it slides are pinned. That can leave one cell's modulus a fifth too high. The moduli are Voigt's averages, an upper bound. Neighbours are counted within 1.32 times the cation's usual distance to its three nearest anions, and their means are over the cations. The mean bond length averages each kind of bond's median. The formation energy is from the elements' crystals and molecules, whose runs had their own cutoff and k-meshes, with no correction. The electrons' responses are plain r²SCAN's. The spectrum is of independent electrons on a finer mesh, with the empty bands raised by HSE06's shift. Tauc's line is fitted where α is 30,000 to 200,000 per cm, and no gap is given where it ends well below the cells' lowest transitions. The index is at 633 nm, from ε∞ in a finite field, with that spectrum's dispersion.", "check_against_measurements": {"summary": "Against measurements on dense films and bulk glasses of oxides and oxynitrides, this method's mean error, and its root-mean-square error in a change, were: density 1% low and 5% (45 cases); Young's modulus 18% low and 21% (29 cases); index 1% high and 3% (34 cases); dielectric constant κ 3% low and 37% (76 cases); Tauc gap 13% low and 23% (31 cases, and 1 with no value). Over amorphous materials of all sorts, they were 1% high and 2% for 50 bond lengths, and 1% high and 13% for 53 coordination numbers. No formation energy or thermal conductivity was compared.", "properties": {"density": {"bar": "met", "least_change_taken_as_resolved": "12%"}, "Young's modulus": {"bar": "missed, with an error in a change of 21% (23% among films), against a bar of 11% and 64% for predicting no change", "least_change_taken_as_resolved": "26%"}, "refractive index": {"bar": "missed, with an error in a change of 4.1% among films, against a bar of 3.5% and 19% for predicting no change", "least_change_taken_as_resolved": "7%"}, "dielectric constant κ": {"bar": "missed, with an error in a change of 37% (45% among films), against a bar of 15% and 90% for predicting no change", "least_change_taken_as_resolved": "57%"}, "Tauc gap": {"bar": "missed, with an error in a change of 23%, against a bar of 9% and 39% for predicting no change", "least_change_taken_as_resolved": "26%"}, "mean bond length": {"bar": "missed, with an error in a change of 2.7% among films, against a bar of 2% and 22% for predicting no change", "least_change_taken_as_resolved": "4%"}, "mean coordination number": {"bar": "missed, with an error in a change of 13% (15% among films), against a bar of 10% and 69% for predicting no change", "least_change_taken_as_resolved": "17%"}}}, "known_limit": "In the comparison with measurements, five of nine films with much La or Zr had a calculated κ of 1.6 to 1.8 times the measured one, though two of LaLuO₃ had a third too little. So a rise in κ that comes from adding either may not be real.", "atoms_in_the_cell": {"La": 12, "O": 64, "Y": 4, "Zr": 20}, "density_g_per_cm3": 5.771, "youngs_modulus_gpa": 136.098, "mean_coordination": 6.694, "mean_bond_length_angstrom": 2.301, "formation_energy_ev_per_atom": -3.751, "static_dielectric_constant": 21.923, "refractive_index": 2.113, "tauc_gap_ev": 5.304, "bulk_modulus_gpa": 119.992, "shear_modulus_gpa": 51.908, "electronic_dielectric_constant": 4.326, "hse06_gap_between_levels_at_gamma_ev": 4.988, "failures": [], "structure_from_the_learned_potential": {"cubic_cell_side_angstrom": 11.202, "positions_angstrom": {"La": [[10.595, 0.856, 0.816], [8.214, 3.227, 9.283], [5.74, 5.552, 6.749], [7.826, 10.434, 3.675], [7.896, 3.135, 4.642], [3.504, 5.499, 9.585], [7.669, 10.653, 9.936], [11.077, 8.857, 4.578], [11.189, 9.302, 9.288], [11.055, 4.707, 6.449], [7.845, 6.719, 3.739], [2.415, 11.045, 6.68]], "O": [[3.02, 1.642, 8.337], [6.391, 3.335, 0.121], [3.5, 4.868, 5.718], [6.774, 7.694, 7.631], [8.685, 3.435, 2.34], [3.423, 3.875, 2.737], [9.034, 5.461, 10.33], [9.364, 8.844, 2.802], [9.216, 10.258, 5.612], [9.672, 9.888, 11.11], [2.776, 1.833, 5.219], [6.44, 1.481, 8.823], [1.219, 6.609, 5.274], [3.78, 3.53, 0.007], [3.806, 9.875, 8.341], [1.189, 8.747, 2.519], [4.037, 7.165, 7.527], [6.299, 5.97, 1.88], [5.375, 2.595, 6.081], [6.824, 10.174, 7.516], [3.662, 8.766, 1.182], [6.251, 0.639, 0.13], [4.839, 11.015, 6.055], [0.952, 2.183, 10.739], [5.908, 8.343, 5.086], [8.472, 1.834, 7.111], [9.288, 7.778, 8.662], [0.881, 3.954, 4.491], [5.751, 6.459, 10.046], [2.563, 7.767, 10.033], [0.431, 0.42, 8.3], [8.741, 0.629, 2.175], [6.743, 5.168, 4.838], [9.379, 10.392, 8.161], [3.828, 10.551, 3.132], [1.131, 5.441, 2.31], [3.308, 8.827, 5.619], [4.713, 3.904, 8.346], [0.531, 11.147, 5.295], [7.612, 5.098, 8.059], [6.01, 2.991, 2.82], [0.311, 2.341, 6.664], [9.537, 4.919, 4.575], [7.008, 0.985, 4.926], [0.985, 9.015, 7.033], [10.616, 3.863, 8.82], [3.949, 6.06, 0.735], [5.471, 9.348, 10.716], [11.098, 7.44, 11.061], [6.135, 0.514, 2.593], [9.559, 6.269, 2.069], [1.986, 4.064, 7.962], [1.127, 0.534, 2.675], [8.715, 1.593, 10.865], [3.464, 6.911, 3.372], [9.943, 1.791, 4.716], [3.633, 0.173, 0.336], [1.466, 10.112, 11.073], [0.695, 6.473, 8.128], [6.021, 8.821, 2.377], [7.684, 7.846, 0.058], [0.164, 2.792, 2.283], [9.191, 7.654, 5.572], [1.372, 5.165, 10.81]], "Y": [[1.846, 3.568, 1.051], [4.732, 1.962, 10.084], [4.802, 1.436, 4.174], [1.931, 7.124, 1.06]], "Zr": [[10.376, 4.554, 2.807], [7.382, 1.977, 1.443], [3.384, 9.523, 10.252], [1.005, 2.368, 8.747], [0.668, 1.851, 4.288], [2.488, 5.216, 3.988], [5.554, 7.41, 0.665], [4.328, 8.6, 3.826], [5.213, 10.521, 1.309], [8.494, 8.824, 7.049], [6.465, 0.939, 6.877], [10.132, 0.663, 6.659], [2.1, 7.407, 6.864], [5.136, 8.996, 6.961], [2.155, 10.333, 1.812], [10.972, 5.718, 9.781], [7.678, 6.651, 9.375], [9.476, 8.045, 0.949], [3.477, 3.144, 6.87], [5.136, 4.32, 1.497]]}}, "structure_relaxed_by_dft": {"cubic_cell_side_angstrom": 11.191, "positions_angstrom": {"La": [[10.585, 0.861, 0.82], [8.194, 3.222, 9.285], [5.737, 5.53, 6.739], [7.806, 10.404, 3.668], [7.891, 3.125, 4.627], [3.494, 5.491, 9.575], [7.664, 10.627, 9.926], [11.07, 8.858, 4.575], [11.188, 9.29, 9.279], [11.032, 4.709, 6.443], [7.846, 6.707, 3.734], [2.418, 11.037, 6.674]], "O": [[3.012, 1.636, 8.33], [6.394, 3.341, 0.115], [3.493, 4.862, 5.73], [6.766, 7.685, 7.643], [8.698, 3.435, 2.34], [3.439, 3.865, 2.744], [9.016, 5.447, 10.337], [9.348, 8.83, 2.794], [9.196, 10.253, 5.602], [9.653, 9.883, 11.099], [2.775, 1.831, 5.212], [6.437, 1.458, 8.812], [1.228, 6.61, 5.266], [3.78, 3.521, 0.005], [3.789, 9.854, 8.324], [1.203, 8.724, 2.53], [4.044, 7.153, 7.515], [6.299, 5.972, 1.874], [5.376, 2.6, 6.076], [6.814, 10.159, 7.508], [3.655, 8.754, 1.161], [6.243, 0.644, 0.127], [4.836, 11.007, 6.036], [0.937, 2.196, 10.737], [5.919, 8.341, 5.08], [8.463, 1.843, 7.1], [9.278, 7.764, 8.667], [0.881, 3.961, 4.485], [5.732, 6.454, 10.037], [2.549, 7.769, 9.996], [0.41, 0.43, 8.299], [8.733, 0.639, 2.198], [6.738, 5.156, 4.827], [9.367, 10.373, 8.146], [3.826, 10.547, 3.112], [1.146, 5.429, 2.307], [3.296, 8.825, 5.612], [4.714, 3.886, 8.34], [0.525, 11.132, 5.298], [7.609, 5.088, 8.052], [6.022, 2.989, 2.816], [0.336, 2.343, 6.655], [9.522, 4.927, 4.577], [6.998, 0.983, 4.911], [0.977, 9.01, 7.032], [10.598, 3.862, 8.8], [3.936, 6.053, 0.736], [5.459, 9.35, 10.692], [11.089, 7.437, 11.042], [6.13, 0.519, 2.587], [9.569, 6.262, 2.062], [1.992, 4.062, 7.962], [1.091, 0.498, 2.685], [8.705, 1.594, 10.864], [3.486, 6.901, 3.367], [9.945, 1.805, 4.724], [3.619, 0.184, 0.335], [1.458, 10.1, 11.068], [0.691, 6.462, 8.115], [6.01, 8.825, 2.37], [7.665, 7.854, 0.052], [0.186, 2.78, 2.289], [9.192, 7.648, 5.567], [1.354, 5.163, 10.805]], "Y": [[1.857, 3.564, 1.054], [4.722, 1.961, 10.062], [4.802, 1.445, 4.16], [1.921, 7.109, 1.049]], "Zr": [[10.376, 4.546, 2.816], [7.372, 1.968, 1.44], [3.38, 9.524, 10.237], [0.999, 2.368, 8.741], [0.678, 1.85, 4.288], [2.493, 5.217, 3.989], [5.537, 7.409, 0.664], [4.323, 8.6, 3.832], [5.206, 10.52, 1.301], [8.488, 8.804, 7.044], [6.457, 0.938, 6.863], [10.119, 0.665, 6.653], [2.101, 7.403, 6.865], [5.132, 8.979, 6.957], [2.148, 10.322, 1.811], [10.948, 5.717, 9.767], [7.658, 6.64, 9.373], [9.466, 8.035, 0.939], [3.471, 3.133, 6.863], [5.143, 4.32, 1.493]]}}, "run_times": ["melt and quench on the learned potential PET-MAD-S 1.6 (with VASP's single points, to correct its pressure), 6 runs (100 to 103 atoms): 6,894 to 12,131 s each on 4 vCPUs (AMD EPYC, Intel Xeon).", "r²SCAN+rVV10 relaxation in VASP, 6 runs (100 to 103 atoms): 515 to 2,996 s each on 16 vCPUs (AMD EPYC, Intel Xeon).", "r²SCAN response to a field in VASP, 4 runs (100 to 103 atoms): 3,515 to 6,155 s each on 16 vCPUs (AMD EPYC).", "r²SCAN+rVV10 force constants in VASP, 4 runs (100 to 103 atoms): 738 to 1,758 s each on 16 vCPUs (AMD EPYC, Intel Xeon).", "r²SCAN+rVV10 elastic constants in VASP, 6 runs (100 to 103 atoms): 1,311 to 3,487 s each on 16 vCPUs (AMD EPYC).", "HSE06 levels in VASP, 4 runs (100 to 103 atoms): 334 to 609 s each on 16 vCPUs (AMD EPYC).", "r²SCAN optical spectrum in VASP, 4 runs (100 to 103 atoms): 817 to 1,560 s each on 16 vCPUs (AMD EPYC, Intel Xeon)."]}